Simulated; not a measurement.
{"formula": "In4SeS3", "space_group": "Pmn2_1", "property": "Seebeck coefficient against doping and temperature", "of": {"carriers": "electrons"}, "method": {"name": "Boltzmann equation at a constant relaxation time, on r²SCAN's bands with spin–orbit coupling and without rVV10", "program": "The DFT code and BoltzTraP2 26.3.1", "known_error": "In our only tests with gaps over 1 eV in r²SCAN, on three oxides and TiCoSb, whose gaps reach 2.2 eV, it fell short of all 14 measured coefficients, typically by a third. Our checks add no k-points between the lines that a note describes, so a value can occasionally be off by several times what they show, above all where many bands cross near an edge, as in a supercell."}, "notes": ["Each mass is that of one parabolic band with as many electrons and the same conductivity or Seebeck coefficient. Those are of the electrons alone, and count the undoped crystal's own among them.", "The values without an axis are for grains of all orientations side by side.", "While one sign of carrier conducts, the coefficient depends on how the relaxation time changes with energy, and not on its length. The second set of values has scattering in proportion to the density of states, which in doped crystals missed measurements by more, nearly always falling short, and sometimes had the wrong sign.", "Doping only moves the Fermi level in the static crystal's bands, which is crude at 10²¹ per cm³. Phonon drag and polarons are left out, and whether the crystal can be so doped or so heated isn't calculated."], "caution": "Some of these results are doubtful; see the notes after them.", "values": {"net_doping_per_cm3": [1e+18, 1e+19, 1e+20, 1e+21], "seebeck_coefficient_microvolt_per_K": {"300 K": [-408, -217, -72, null], "600 K": [-500, -304, -130, null], "900 K": [-546, -359, -176, null]}, "seebeck_coefficient_with_scattering_by_density_of_states_microvolt_per_K": {"300 K": [-361, -174, -45, null], "600 K": [-449, -255, -88, null], "900 K": [-497, -303, -122, null]}, "seebeck_coefficient_by_axis_microvolt_per_K": {"a": {"300 K": [-408, -217, -72, null], "600 K": [-501, -306, -132, null], "900 K": [-551, -363, -181, null]}, "b": {"300 K": [-408, -217, -73, null], "600 K": [-501, -306, -132, null], "900 K": [-544, -360, -176, null]}, "c": {"300 K": [-405, -214, -67, null], "600 K": [-492, -296, -119, null], "900 K": [-530, -343, -156, null]}}, "conductivity_over_relaxation_time_1e18_per_ohm_m_s": {"300 K": [0.06, 0.59, 5.7, null], "600 K": [0.058, 0.57, 5.5, null], "900 K": [0.057, 0.55, 5.3, null]}, "conductivity_over_relaxation_time_by_axis_1e18_per_ohm_m_s": {"a": {"300 K": [0.091, 0.9, 8.7, null], "600 K": [0.088, 0.88, 8.6, null], "900 K": [0.088, 0.86, 8.4, null]}, "b": {"300 K": [0.06, 0.59, 5.7, null], "600 K": [0.058, 0.58, 5.6, null], "900 K": [0.058, 0.56, 5.5, null]}, "c": {"300 K": [0.029, 0.28, 2.6, null], "600 K": [0.027, 0.26, 2.4, null], "900 K": [0.025, 0.24, 2.2, null]}}, "undoped_seebeck_coefficient_microvolt_per_K": {"600 K": -530, "900 K": -429}, "undoped_seebeck_coefficient_with_scattering_by_density_of_states_microvolt_per_K": {"600 K": -930, "900 K": -634}, "undoped_seebeck_coefficient_by_axis_microvolt_per_K": {"a": {"600 K": -575, "900 K": -475}, "b": {"600 K": -451, "900 K": -370}, "c": {"600 K": -565, "900 K": -410}}, "undoped_conductivity_over_relaxation_time_1e18_per_ohm_m_s": {"600 K": 0.00016, "900 K": 0.011}, "undoped_conductivity_over_relaxation_time_by_axis_1e18_per_ohm_m_s": {"a": {"600 K": 0.00025, "900 K": 0.016}, "b": {"600 K": 0.00017, "900 K": 0.011}, "c": {"600 K": 7.4e-05, "900 K": 0.0047}}, "undoped_carriers_of_each_sign_per_cm3": {"600 K": 2200000000000000.0, "900 K": 1.6e+17}, "fermi_level_above_the_conduction_band_bottom_eV": {"300 K": [-0.06, 0.01, 0.14, null], "600 K": [-0.17, -0.05, 0.13, null], "900 K": [-0.3, -0.12, 0.1, null]}, "conductivity_mass_in_electron_masses": {"300 K": [0.47, 0.47, 0.5, null], "600 K": [0.49, 0.49, 0.51, null], "900 K": [0.51, 0.51, 0.53, null]}, "seebeck_mass_in_electron_masses": {"300 K": [0.51, 0.51, 0.53, null], "600 K": [0.52, 0.53, 0.54, null], "900 K": [0.54, 0.54, 0.56, null]}, "highest_power_factor_over_relaxation_time_1e10_W_per_m_K2_s": {"300 K": 3.3, "600 K": 9.4, "900 K": 19}, "doping_at_that_power_factor_per_cm3": {"300 K": 4e+19, "600 K": 1e+20, "900 K": 9e+20}, "seebeck_coefficient_at_that_power_factor_microvolt_per_K": {"300 K": -126, "600 K": -128, "900 K": -70}, "with_a_coefficient_of_at_least_100_microvolt_per_K": {"highest_power_factor_over_relaxation_time_1e10_W_per_m_K2_s": {"900 K": 18}, "doping_at_that_power_factor_per_cm3": {"900 K": 3e+20}, "seebeck_coefficient_at_that_power_factor_microvolt_per_K": {"900 K": -116}}, "gap_of_these_bands_eV": 1.11}, "structure": {"cell": {"a": 7.869, "b": 9.598, "c": 6.394}, "sites": [["In", "2a", 0, 0.1213, 0], ["In", "2a", 0, 0.8678, 0.4901], ["In", "4b", 0.2256, 0.3443, 0.4647], ["Se", "2a", 0, 0.8606, 0.8985], ["S", "2a", 0, 0.1163, 0.3907], ["S", "4b", 0.2443, 0.2649, 0.8924]], "relaxed_in": "r²SCAN+rVV10", "starting_structure": "a calculated one from the Alexandria database"}, "ground_state": {"method": "r²SCAN+rVV10", "program": "dft", "energy_above_hull_meV_per_atom": 143, "magnetic_order": "none"}, "notes_on_the_results": {"notes": ["The undoped crystal's own electrons and holes change the coefficient by 10 μV/K or more up to 10¹⁸ per cm³ at 900 K, and the second set's often at heavier doping and lower temperature too. Those values hang on the gap, and on giving electrons and holes the same relaxation time. r²SCAN usually makes a gap too narrow. HSE06 gives these bands a gap of 1.48 eV.", "The bands have a gap of 1.11 eV, against a gap of 1.11 eV without spin–orbit coupling.", "Within 0.3 eV of their bottom, the conduction bands have minima at the zone-boundary point k = (0, 0.5, 0) (one valley). Here k is in the reciprocal axes of the conventional cell. Valleys with a barrier of under 15 meV between them count as one. Where two bands cross, the interpolation can make the crossing look like a valley.", "The sums count the calculated bands' states within 1.2 eV of the band edges, with BoltzTraP2's limit on the Fermi function's argument (fd._FD_XMAX) set to 60. For the second set, our script finds the mean squared velocity at each energy in bins of 0.005 meV, on up to eight randomly shifted k-meshes.", "BoltzTraP2 interpolated the bands from 711 k-points that symmetry leaves distinct, and misses further points near the edges by about 1 meV. The crystal's lattice planes lie up to 9.6 Å apart, so each k-point near a band edge was put on a line of 16 across the zone, at right angles to those planes. As a check, the sums were repeated with lines of half as many, and with a Fourier series that is smoother from one line to the next, each time with other random shifts. That changes the given tables of Seebeck coefficients and conductivities by 1% or less, with a coefficient's size taken as at least 86 μV/K and at most 500.", "The undoped values hang on the gap, and the coefficient above all on the assumption that electrons and holes have the same relaxation time. At 600 K they hold only for a perfect crystal, since a real one's defects can outnumber so few carriers. At 300 K so few carriers cross the gap that they aren't given.", "A null Seebeck coefficient at one doping is where the Fermi level would lie over 0.5 eV beyond the gap, which wasn't calculated.", "The highest power factor is sought among the dopings of 10¹⁷ to 10²¹ per cm³ that give the coefficient the carriers' own sign, and leave the Fermi level within 0.5 eV of the gap. At 900 K it is still rising at one of those limits. At 900 K its coefficient is under 100 μV/K in size, so the carriers' own conduction of heat would leave a poor thermoelectric.", "The remaining notes are on the crystal's structure and ground state.", "At its size, the gap in r²SCAN+rVV10 is typically 20 to 40% too narrow, by our tests, and can be under half the real one."]}, "run_times": {"this_property": ["r²SCAN single point, 2 runs (16 atoms): 19 s (24 k-points) and 37 s (80 k-points) on 4 vCPUs.", "r²SCAN single point with band energies, 2 runs (16 atoms, 24 k-points): 25 s (bands at 20 k-points) and 65 s (bands at 57 k-points) on 4 vCPUs.", "r²SCAN+SOC single point with band energies, 3 runs (16 atoms, 24 k-points): from 34 s (bands at 24 k-points) to 1.9 min (bands at 103 k-points) on 16 vCPUs (AMD EPYC), summing to 4.3 min.", "r²SCAN+SOC single point with band energies, 3 runs (16 atoms, 24 k-points): from 2.5 min (bands at 176 k-points) to 9.3 min (bands at 175 k-points) on 16 vCPUs (Intel Xeon), summing to 17 min.", "BoltzTraP2, band interpolation and Boltzmann transport, 3 runs (16 atoms, 20 bands): from 5 s (376 irreducible k-points) to 13 s (711 irreducible k-points) on 4 vCPUs (AMD EPYC), summing to 25 s.", "BoltzTraP2, band interpolation and search for valleys (16 atoms, 20 bands, 190 irreducible k-points): 3 s on 4 vCPUs (AMD EPYC).", "Together these used 6.0 vCPU-hours."]}}